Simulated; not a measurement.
{"molecule": "BH2(CO)", "what": "The cross section and rate for the ionisation of carbonyldihydridoboron by electrons, with its polarisability, in the gas", "formula": "CH2BO", "ligands": {"CO": "carbonyl"}, "about": "Each species is calculated as one molecule in vacuum, in its lowest form found. Molecules are chosen to fill series, and some have never been made.", "series": ["The ions of MH2(CO), in the gas", "The ions of BH2L (L neutral), in the gas", "The ions of BHₙ(CO), in the gas"], "method": {"structure": "The lowest form found of the neutral, a doublet, from starts that the learned potential OrbMol-v2 proposed. It was relaxed in ωB97X-D3(BJ), in PySCF.", "cross_section": "The binary-encounter-Bethe (BEB) model of Kim and Rudd (Phys. Rev. A 50, 3954), a formula with no fitted constant, on the binding and kinetic energies of Hartree–Fock orbitals from PySCF 2.15.1. Those are in def2-TZVP. The level with the largest share (100%) of the orbital that ωB97X-D3(BJ)'s ion lacks is moved to ωB97M-V's vertical ionisation energy, as is any that lies above that, and the others keep Hartree–Fock's energies, which are often too deep. The rates depend strongly on those levels, so they're rougher than the peak. It's the total over all the ions that a collision gives, but leaves out excitation followed by autoionisation. Orbitals of like energies are listed together.", "on_G₀W₀'s_levels": "The same sum, on ωB97X-D3(BJ)'s orbitals in that basis, with their binding energies from PySCF's G₀W₀ (density-fitted, by analytic continuation), and with no level moved. Each estimates a band of the photoelectron spectrum, without spin–orbit coupling, though beyond about 20 eV a real band often breaks up into satellites. Levels that DFT puts deeper than 40 eV only keep DFT's energies, and are marked so. A level's make-up is Löwdin's, in the free atoms' orbitals. Each spin has levels of its own, which only roughly stand for the ion's multiplets.", "dipole_and_polarisability": "ωB97M-V without its VV10 term, in PySCF, with all electrons in x2c-TZVPPall and diffuse functions. The polarisability is the electronic part alone, from the dipole in small static fields."}, "checks_against_measurements": ["On 13 measured peak cross sections of main-group molecules (etchants, CO2 and halides of Si, Ga, Ge and Sn), BEB on Hartree–Fock's levels is off by a mean of 1.54 Å² (20.6%), and it misses the limits that were set beforehand (20% in values, 50% in their differences, and 85% of those with the right sign). Its mean signed error is -9.8%, and its largest is 3.71 Å². Its differences between related molecules are 38% off, and 10 of the 11 that are clearly not zero have the right sign. On those 13, BEB on G₀W₀'s levels is off by 22.7%, and misses the limits too. On 7 more (alcohols, oxides of nitrogen and C2H2), which are too few to judge, the two are off by 12.5% and 20.6%, or 16.1% and 19.5% with a rough value for SiMe4.", "The rates, and the cross sections away from the peak, aren't checked.", "On 240 measured photoelectron bands up to 20 eV, of 50 small closed-shell molecules with no metal (matched in order), G₀W₀ is off by a mean of 0.24 eV (1.6%) and at most 1.0 eV, which passes the limit of 3% that was set beforehand. On 58 measured first bands of closed shells, many with heavy atoms, G₀W₀ is off by a mean of 0.15 eV (1.3%) and at most 0.5 eV, which passes the limit of 3% that was set beforehand. Radicals' aren't checked.", "On 16 measured polarisabilities (of hydrides, halides, three metallocenes and OsO4), ωB97M-V is off by a mean of 0.31 Å³ (3.6%), which passes the limit of 6% that was set beforehand, as do its trends. It had no case like this one, so this counts as unchecked."], "vertical_ionisation_energy_eV": {"ωB97M-V": 8.91, "PBE0-D3(BJ)": 9.13, "r²SCAN-D4": 9.19, "B2GP-PLYP-D3(BJ)": 8.8, "CCSD(T)": 8.76}, "Hartree–Fock_orbitals_[binding_eV,kinetic_eV,electrons]": [[9.3, 33.4, 1, "moved to the ionisation energy"], [14.0, 23.7, 2], [15.8, 27.9, 2], [16.2, 49.8, 1], [17.2, 48.0, 1], [17.6, 50.2, 1], [19.1, 55.6, 1], [20.2, 61.6, 1], [20.8, 64.1, 1], [23.2, 47.9, 1], [24.8, 45.2, 1], [40.9, 77.1, 2], [207.1, 296.6, 2], [309.6, 436.0, 2], [562.1, 794.4, 2]], "BEB_cross_section_Å²": {"10 eV": 0.0925, "12 eV": 0.265, "15 eV": 0.555, "20 eV": 1.47, "30 eV": 3.18, "50 eV": 4.7, "70 eV": 5.11, "100 eV": 5.08, "200 eV": 4.16, "500 eV": 2.51, "1000 eV": 1.54}, "its_peak": {"eV": 82, "Å²": 5.15}, "BEB_rate_coefficient_for_Maxwellian_electrons_m³_per_s": {"kT = 2 eV": {"value": 1.3e-16, "with_the_methods'_highest_and_lowest_ionisation_energies": [1.1e-16, 1.4e-16]}, "kT = 3 eV": {"value": 9.2e-16, "with_the_methods'_highest_and_lowest_ionisation_energies": [8.3e-16, 9.8e-16]}, "kT = 5 eV": {"value": 5.8e-15, "with_the_methods'_highest_and_lowest_ionisation_energies": [5.5e-15, 6e-15]}, "kT = 10 eV": {"value": 3.2e-14, "with_the_methods'_highest_and_lowest_ionisation_energies": [3.1e-14, 3.2e-14]}}, "on_G₀W₀'s_levels": {"G₀W₀_levels_[binding_eV,kinetic_eV,electrons,make-up]": [[9.0, 36.3, 1, "43% B 2p, 27% C 2p"], [13.3, 25.0, 2, "44% H 1s, 40% B 2p"], [14.8, 29.1, 2, "40% H 1s, 28% B 2p"], [15.8, 51.9, 1, "65% O 2p, 32% C 2p"], [16.5, 50.0, 2, "60% O 2p, 31% C 2p"], [16.8, 53.8, 1, "65% O 2p, 30% C 2p"], [18.1, 64.6, 1, "60% O 2p"], [18.5, 65.8, 1, "61% O 2p"], [20.9, 46.2, 1, "29% C 2s, 22% C 2p"], [21.7, 45.2, 1, "29% C 2s, 22% C 2p"], [35.3, 78.4, 2, "57% O 2s"], [186.5, 296.1, 2, "99% B 1s", "DFT's"], [283.2, 435.3, 2, "99% C 1s", "DFT's"], [525.6, 793.7, 2, "100% O 1s", "DFT's"]], "BEB_cross_section_Å²": {"10 eV": 0.0814, "12 eV": 0.243, "15 eV": 0.585, "20 eV": 1.7, "30 eV": 3.59, "50 eV": 5.2, "70 eV": 5.61, "100 eV": 5.56, "200 eV": 4.52, "500 eV": 2.72, "1000 eV": 1.66}, "its_peak": {"eV": 80, "Å²": 5.65}, "BEB_rate_coefficient_for_Maxwellian_electrons_m³_per_s": {"kT = 2 eV": 1.3e-16, "kT = 3 eV": 9.7e-16, "kT = 5 eV": 6.4e-15, "kT = 10 eV": 3.5e-14}, "agreement": "Its first level, at 8.97 eV, is 1% above ωB97M-V's vertical ionisation energy. Its peak is 10% above that on Hartree–Fock's levels, and its rate at kT = 3 eV is 6% above theirs."}, "in_ωB97M-V": {"dipole_moment_D": 0.02, "mean_polarisability_Å³": 4.93}, "atoms_in_ωB97X-D3(BJ)_Å": "B 0.000 0.000 0.000; H -0.899 0.089 0.774; H -0.092 -0.059 -1.185; C 1.363 -0.041 0.565; O 2.424 -0.074 1.005", "run_times": ["ωB97X-D3(BJ) relaxations of a neutral species, with its vibrations, and its single points in four functionals and with spin–orbit coupling, and its ions at that structure, its Hartree–Fock orbitals and its dipole in small fields, in PySCF (5 atoms): 114 s on 4 vCPUs (AMD EPYC).", "ωB97X-D3(BJ) single points of a neutral and its cation, with the neutral's Hartree–Fock orbitals and G0W0 levels, in PySCF (5 atoms): 12 s on 4 vCPUs (AMD EPYC)."]}